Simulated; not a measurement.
{"fragment": "Ru(acac)", "formula": "RuC5H7O2", "abbreviations": {"acac": "acetylacetonate, C5H7O2"}, "face": "Ru(10-11)", "about": "Part of a network of reactions for the thermal atomic layer deposition of Ru on itself. The slab was cut from the crystal at rev-vdW-DF2's lattice (a = 2.711, c = 4.276 Å), and is 6.5 Å thick, with its lowest 50% of atoms held. In rev-vdW-DF2 its surface energy is 10% above that of the lowest face that was tried, (0001). In rev-vdW-DF2's tests of this slab with Cl, CO and an adatom, a finer k-mesh than the energies' moved an energy of adsorption by up to 0.02 eV (1.0%), a wider cell (where the site was the same) by 0.008 eV (0.4%), and more held layers by 0.09 eV (4.8%), where the percentages are of those energies' mean size.", "method": "Plane-wave PAW DFT. rev-vdW-DF2 made the structures and vibrations, from starts that learned potentials proposed, and r²SCAN+rVV10, optB88-vdW and RPBE are single points on those structures. optB88-vdW is close kin to rev-vdW-DF2, so their agreement shows little, and RPBE has no dispersion, so it binds large fragments too weakly. A star marks what is adsorbed. Each fragment is alone in its cell on a clean face, where a film that grows is crowded and rough. Energies are electronic, with no zero-point energy unless they say so. The slab is Ru56, with its lowest 28 atoms held, in a cell of 0.93 nm² by 25 Å, with a dipole correction. Its k-mesh is 2×2 shifted for structures and 3×3 for energies, which are extrapolated from a Gaussian smearing of 0.2 eV. Each energy had a search for lower electronic states. rev-vdW-DF2's also tested for a magnet, and the other methods have spin only where it found one. Free molecules and solids were relaxed in rev-vdW-DF2 too, in cells and meshes of their own, and each method has one cutoff for them and the slab. Atoms count as bonded within 1.22 times the sum of their covalent radii plus 0.1 Å, and hollows of different stacking aren't told apart. Wavenumbers are with the slab held still, so by the reduced mass the stretch of a bond to one of its atoms is too low, by up to about half where that atom is much the lighter.", "search": "The learned potential PET-MAD relaxed 112 starts, which were made by docking it at random sites. It then tried 96 changes to the lowest. Another learned potential relaxed 144 more starts. DFT relaxed 5 of the proposed structures.", "known_errors": ["Against 9 binding energies of H, O and small molecules on Ru, Rh and Ir, derived from measurements, the mean absolute error was 0.33 eV (29% of the mean size) in rev-vdW-DF2, 0.49 (43%) in r²SCAN+rVV10, 0.33 (29%) in optB88-vdW and 0.29 (25%) in RPBE. In rev-vdW-DF2, all of them were too strong. RPBE's error is mostly that of NH₃ and two alkanes, which it binds too weakly or not at all. In rev-vdW-DF2, 7 differences between them of over 0.2 eV (0.61 on average) were 25% off, and 100% had the right sign. So rev-vdW-DF2 missed our pass mark (0.2 eV and 25%, with differences under 50% off and 85% right in sign). Trends between faces are barely tested. No measured case had a halogen, a precursor or a large ligand, or was on Mo or a compound.", "In all 26 whole reactions that were checked against tabulated enthalpies (of metal halides, carbonyls and RuO₄), all four methods put the way from the gaseous precursor to the film too far uphill, by a mean 1.6 to 1.9 eV a molecule (47% to 57% of the mean size). Their spread doesn't show this error, and how it's shared among the steps is unknown.", "A random 75 early fragments were searched again, about three times as hard and from another seed. In rev-vdW-DF2 that found a state over 0.1 eV lower (3% of a mean formation energy) in 6 of them, by at most 0.8 eV. The larger ones among them had had about 50 to 65 starts on PET-MAD, where later ones have 112."], "first_starts_that_became_something_else_on_PET-MAD": {"Ru(CH3C(O)CC(CH3)O)* + H*": 9, "Ru* + acac*": 1}, "formation_energy_eV": {"reaction": "Ru(solid) + 5 CH4(g) + 2 H2O(g) → Ru(acac)* + 8.5 H2(g)", "rev-vdW-DF2": 4.08, "r²SCAN+rVV10": 4.44, "optB88-vdW": 3.89, "RPBE": 6.53, "range": "2.64 eV, 56% of their mean size (0.55 eV without RPBE)", "signs": "agree"}, "in_rev-vdW-DF2": {"bonded": "Ru to 4 Ru; C to 1 Ru (×2); O to 2 Ru", "bonds_to_the_slab_Å": {"Ru1–Ru(s)": [2.46, 2.5, 2.5, 2.54], "C8–Ru(s)": [2.2], "C10–Ru(s)": [2.24], "O15–Ru(s)": [2.1, 2.16]}, "own_bonds_Å": {"C2–C6": 1.5, "Ru1–O7": 2.02, "C6–O7": 1.31, "C6–C8": 1.42, "C8–C10": 1.46, "C10–C11": 1.51, "C10–O15": 1.4}, "bader_charge_e": -0.69, "bader_charges_e": {"Ru1": 0.24, "C2": 0.01, "C6": 0.69, "O7": -1.1, "C8": -0.14, "C10": 0.38, "C11": 0.01, "O15": -0.99}, "work_function_eV": {"clean": 5.2, "with_it": 4.4}, "d_band_centre_of_the_bonded_atoms_when_clean_eV": -1.38, "largest_move_of_a_slab_atom_Å": 0.21, "wavenumbers_cm-1": "74 83 100 112 128 141 144 166 189 197 265 274 299 360 391 433 505 522 545 578 752 827 856 944 981 988 998 1072 1221 1247 1302 1342 1344 1377 1395 1413 1430 1433 2894 2924 2943 2967 2999 3036 3060", "poses_and_their_eV_above_it_on_the_structures_mesh": [["Ru to 4 Ru; C to 1 Ru (×2); O to 2 Ru", 0.0], ["Ru to 4 Ru; C to 1 Ru (×2); C to 2 Ru; O to 2 Ru", 0.15], ["Ru to 4 Ru; C to 1 Ru (×2); C to 2 Ru; H to 1 Ru; O to 2 Ru", 0.19], ["Ru to 4 Ru; C to 1 Ru (×2); O to 1 Ru", 0.25]], "structure_Å": "Ru1 0.00 0.00 1.51; C2 3.24 1.66 3.28; H3 4.18 1.88 2.76; H4 3.46 1.55 4.36; H5 2.55 2.51 3.17; C6 2.58 0.41 2.79; O7 1.29 0.34 3.02; C8 3.22 -0.75 2.26; H9 2.58 -1.64 2.27; C10 4.61 -0.99 1.88; C11 5.76 -0.48 2.73; H12 5.73 0.60 2.88; H13 6.72 -0.74 2.27; H14 5.71 -0.98 3.71; O15 4.80 -2.33 1.50; Ru(s) 1.20 1.30 -0.26; Ru(s) 1.18 -1.39 -0.26; Ru(s) -1.44 1.37 0.06; Ru(s) -1.41 -1.48 0.06; Ru(s) 3.49 -0.03 0.19; Ru(s) 6.06 -2.75 -0.20; Ru(s) 3.38 -2.82 0.03"}, "run_times": ["a search for a fragment's poses with the learned potential PET-MAD (71 atoms): 695 s on 16 vCPUs (AMD EPYC).", "relaxations with a learned potential, and not DFT (71 atoms): 15 s on one shared H100.", "rev-vdW-DF2 relaxation of a slab, 6 runs (56 to 71 atoms): 27 to 282 s each on 16 vCPUs (AMD EPYC, Intel Xeon).", "rev-vdW-DF2 single point on a slab, with a search for lower electronic states, 3 runs (56 to 71 atoms): 19 to 386 s each on 16 vCPUs (AMD EPYC).", "r²SCAN+rVV10 single point on a slab, with a search for lower electronic states, 2 runs (56 to 71 atoms): 107 to 137 s each on 16 vCPUs (AMD EPYC).", "optB88-vdW single point on a slab, with a search for lower electronic states, 2 runs (56 to 71 atoms): 68 to 134 s each on 16 vCPUs (Intel Xeon).", "RPBE single point on a slab, with a search for lower electronic states, 2 runs (56 to 71 atoms): 29 to 32 s each on 16 vCPUs (AMD EPYC).", "rev-vdW-DF2 force constants of an adsorbate by finite differences in the DFT code, 3 runs (71 atoms): 499 to 1,353 s each on 16 vCPUs (AMD EPYC, Intel Xeon)."]}